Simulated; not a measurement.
{"formula": "RbPbCl3", "space_group": "Pm-3m", "property": "refractive index and optical absorption", "method": {"name": "r²SCAN with spin–orbit coupling, by independent particles, with the shift that would give HSE06's gap without the coupling, and without excitons, local fields or phonons", "program": "dft", "known_error": "In our tests it missed 15 measured gaps of compounds of Tl, Pb or Bi by 0.4 eV on average, mostly too low, and eight refractive indices were 4% too high."}, "notes": ["Each transition is smeared by 0.1 eV, which limits how well an onset is placed.", "If this is a halide perovskite, its gap with the coupling is far too narrow: in our tests by 0.5 eV with germanium, and in static cubic cells by 1.1 to 2.1 with tin and 1.5 with lead.", "The remaining notes are on the crystal's structure and ground state.", "Without spin–orbit coupling, the gap in r²SCAN+rVV10 of a halide of Tl or Pb is typically about 10% too narrow.", "With spin–orbit coupling a gap in r²SCAN+rVV10 is usually too narrow, so it needn't be nearer the real one than the gap without."], "caution": "Some of these results are doubtful; see the notes after them.", "values": {"refractive_index_at_long_wavelengths": 1.98, "electronic_permittivity": 3.9, "refractive_index_at_589_nm": 2.11, "abbe_number": null, "onset_of_direct_absorption_at_1_per_μm_eV": 1.47, "onset_above_band_gap_eV": 0.12, "onset_of_direct_absorption_at_10_per_μm_eV": 3.01, "direct_absorption_at_589_nm_per_μm": 2.7, "efficiency_of_an_ideal_solar_cell_0.5_μm_thick_by_direct_absorption_percent": 28.1}, "structure": {"cell": {"a": 5.612}, "sites": [["Rb", "1a", 0, 0, 0], ["Pb", "1b", 0.5, 0.5, 0.5], ["Cl", "3c", 0, 0.5, 0.5]], "relaxed_in": "r²SCAN+rVV10", "starting_structure": "a calculated one from the Materials Cloud three-dimensional crystals database, as copied in the data set Massive Atomic Diversity"}, "ground_state": {"method": "r²SCAN+rVV10", "program": "dft", "energy_above_hull_meV_per_atom": 91, "magnetic_order": "none"}, "notes_on_the_results": {"notes": ["Every transition is moved up by 0.30 eV, which without the coupling would make the least direct gap 2.65 eV, as in HSE06. The coupling narrows r²SCAN's least direct gap by 1.30 eV, to 1.05 eV, which the shift makes 1.35 eV. It narrows r²SCAN's band gap by 1.30 eV, and the same change turns the 2.65 eV in HSE06 into 1.35 eV.", "Up to 8 eV, the mean ε₂, smoothed, has peaks of 3.5 at 4.9 eV and 2.3 at 6.7 eV.", "Light of 589 nm lies above the direct gap, so the index there is the real part of a complex one, which we haven't tested and which can change fast with the wavelength. The index rises by 0.0808 from 656 to 486 nm, for an Abbe number of 13.7, which doesn't count, since the crystal absorbs at or near those wavelengths.", "Sunlight (AM1.5G) offers 34.7 mA/cm² above the band gap of 1.35 eV, of which a film 500 nm thick on a mirror, with no reflection at its front, absorbs 29.1. With only the radiative loss of a perfect absorber with that gap, a film's efficiency would be 28.1%.", "Without the coupling, by the same functional and shift, absorption would reach 1 per μm at 2.67 eV, which is 0.02 eV above its band gap of 2.65 eV; the index at 589 nm would be 2.01; a film's efficiency would be 9.0%.", "The remaining notes are on the crystal's structure and ground state.", "Another structure of this formula, one built by analogy with a form of RbPbI₃, in space group Pnma, lies 72 meV per atom below the crystal."]}, "run_times": {"this_property": ["r²SCAN single point, 2 runs (5 atoms): 7 s (54 k-points) and 8 s (256 k-points) on 4 vCPUs (AMD EPYC).", "r²SCAN single point with band energies, 2 runs (5 atoms, 54 k-points): 7 s (bands at 11 k-points) and 9 s (bands at 36 k-points) on 4 vCPUs (AMD EPYC).", "HSE06 single point (5 atoms, 54 k-points): 7 s on 16 vCPUs (AMD EPYC).", "r²SCAN+SOC single point with band energies (5 atoms, 54 k-points, with a search for the band edges over many further k-points): 5 s on 16 vCPUs (AMD EPYC).", "r²SCAN+SOC single point with independent-particle optics (5 atoms, 5×5×5 k-mesh, 30×30×30 k-mesh for the optics, 62 empty bands): 12 min on 16 vCPUs (AMD EPYC).", "r²SCAN single point with independent-particle optics (5 atoms, 5×5×5 k-mesh, 30×30×30 k-mesh for the optics, 31 empty bands): 62 s on 16 vCPUs (AMD EPYC).", "r²SCAN single point with independent-particle optics (5 atoms, 5×5×5 k-mesh, 31 empty bands): 16 s on 4 vCPUs (AMD EPYC).", "Together these used 3.5 vCPU-hours."]}}